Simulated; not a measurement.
{"formula": "W5Mo", "space_group": "Cmmm", "property": "electric field gradients and quadrupole couplings", "method": {"name": "r²SCAN", "program": "dft", "known_error": "In our tests on 74 crystals, 83 quadrupole couplings of various elements lay typically 10% from the measured ones, and within 25% four times in five, though small ones can be far off."}, "notes": ["Spin–orbit coupling is left out, which can move the gradients at and beside W. In our tests it moved some heavy elements' by next to nothing, and Bi's in Bi₂Se₃ by over half."], "caution": "Some of these results are doubtful; see the notes after them.", "structure": {"cell": {"a": 3.166, "b": 13.433, "c": 4.478}, "sites": [["W", "2a", 0, 0, 0], ["W", "4i", 0, 0.3335, 0], ["W", "4j", 0, 0.1666, 0.5], ["Mo", "2c", 0.5, 0, 0.5]], "relaxed_in": "r²SCAN", "starting_structure": "a calculated one from the Alexandria database"}, "values": {"sites": null}, "ground_state": {"method": "r²SCAN", "program": "dft", "energy_above_hull_meV_per_atom": 8, "magnetic_order": "none"}, "notes_on_the_results": {"notes": ["The gradients are for atoms at rest. Vzz is the tensor's principal value of largest size, in 10²¹ V/m², and η its asymmetry. C_Q is the size of eQVzz/h, for ⁹⁵Mo, which has spin 5/2 and Q = −22 mb (Stone, IAEA, INDC(NDS)-0833, 2021). A site's number counts its element's sites in the structure's order. None is given as a value, since a gradient at Mo didn't settle.", "The gradient at Mo didn't settle, since its Vzz of about +0.31 changes by 0.18 on a coarser mesh of k-points.", "Vzz at other sites: W1 +3.54, W2 +0.22, W3 −1.84. Vzz at W2 is unsure, since it changes much with the k-points.", "At another element's site that isn't called unsure, a coarser mesh of k-points may change the gradient by up to a quarter, or by 0.04 × 10²¹ V/m² where it is small."]}, "run_times": {"this_property": ["r²SCAN single point with electric field gradients (6 atoms, 3,888 k-points): 15 s on 16 vCPUs (AMD EPYC).", "r²SCAN single point with electric field gradients (6 atoms, 1,920 k-points): 22 s on 4 vCPUs (AMD EPYC).", "Together these used 5.5 vCPU-minutes."]}}